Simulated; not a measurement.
{"formula": "YZr3", "space_group": "P6_3/mmc", "property": "electric field gradients and quadrupole couplings", "method": {"name": "r²SCAN", "program": "dft", "known_error": "In our tests on 74 crystals, 83 quadrupole couplings of various elements lay typically 10% from the measured ones, and within 25% four times in five, though small ones can be far off."}, "notes": ["The gradients are for atoms at rest. Vzz is the tensor's principal value of largest size. A coupling is the size of eQVzz/h, for the isotope's tabulated quadrupole moment Q (Stone, IAEA, INDC(NDS)-0833, 2021)."], "caution": "Some of these results are doubtful; see the notes after them.", "structure": {"cell": {"a": 6.698, "c": 5.219}, "sites": [["Y", "2c", "1/3", "2/3", 0.25], ["Zr", "6h", 0.8394, 0.6788, 0.25]], "relaxed_in": "r²SCAN", "starting_structure": "a calculated one from the Open Quantum Materials Database"}, "values": {"sites": {"Y": {"Vzz_1e21_V_per_m2": 6.31, "asymmetry": 0.0}, "Zr": {"Vzz_1e21_V_per_m2": 5.18, "asymmetry": 0.44, "Vzz_axis": "along c", "isotope": "91Zr", "quadrupole_coupling_size_MHz": 22.1, "highest_NQR_line_MHz": 6.39}}}, "ground_state": {"method": "r²SCAN", "program": "dft", "energy_above_hull_meV_per_atom": 77, "magnetic_order": "none"}, "notes_on_the_results": {"notes": ["At Y, a coarser mesh of k-points may change the gradient by up to a quarter, or by 0.04 × 10²¹ V/m² where it is small."]}, "run_times": {"this_property": ["r²SCAN single point with electric field gradients (8 atoms, 2,304 k-points): 9 s on 16 vCPUs (AMD EPYC).", "r²SCAN single point with electric field gradients (8 atoms, 1,200 k-points): 16 s on 4 vCPUs (AMD EPYC).", "Together these used 3.5 vCPU-minutes."]}}